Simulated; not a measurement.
{"material": "Cmcm VB(001) on R-3m MoB₂(10-14)", "family": "joints between two conductors", "design": {"substrate": "MoB2", "film": "VB", "fit": 1}, "method": "One abrupt interface between two stoichiometric slabs in vacuum, at 0 K, with the film strained to the substrate. Indices are on the axes of each space group's standard setting. Each crystal was relaxed beforehand in r²SCAN+rVV10 in VASP. The learned potential PET-MAD ranked its faces and endings, and with D3 chose the arrangement, and but for magnetic metals and some other magnets set the film's thinning and inner displacements and each slab's far face, which DFT holds as they are. r²SCAN+rVV10 in our DFT code (PAW, 480 eV, dipole correction) relaxed up to 6 Å on each side of the interface, and the same atoms of each slab alone, for up to three pairs of endings. The values are those of the pair with the highest work of separation less the cost of its two cuts, which is the potential's less what the bare slabs gain in DFT.", "check_against_measurements": {"summary": "The works were compared with published values for 30 pairs. The 6 pairs of solid elements, whose values rest on estimated surface energies, were 0.27 J/m² off (root mean square), but the 24 of a metal on a carbide, nitride or boride, mostly measured as liquid drops and then raised by 28% (the median by which the solid metals' calculated surface energies exceed their liquids' measured surface tensions), were 1.3 J/m² too high on average, and their differences hardly beat predicting none (1.15 against 1.26 J/m²). The work functions of 41 faces, nearly all of elements, were 0.31 eV off, and 0.11 eV too low on average. Works between other compounds, and the distance, are unchecked. About a fifth of the library was added after this comparison: most of its magnets, ordered alloys and semimetals, every crystal of over 24 atoms, and those with Pr, Nd or a noble gas.", "properties": {"work of separation": {"bar": "missed, with an error in a change of 1.18 J/m², against a bar of 0.45 and 1.44 for predicting no change", "least_change_taken_as_resolved": "1.45 J/m²"}, "contact potential": {"bar": "missed, with an error in a change of 0.41 eV, against a bar of 0.30 and 0.82 for predicting no change", "least_change_taken_as_resolved": "0.45 eV"}}}, "warnings": ["Nothing tests how far the two crystals would react in time, or whether this interface could be grown. Other faces, endings or oxygen contents can give very different values."], "substrate": {"formula": "MoB2", "space_group": "R-3m", "lattice_lengths_A": [3.009, 3.009, 20.905], "face": "(10-14)", "cells_in_the_ending": 1, "outer_planes_before_relaxing": "MoB₂, MoB₂ at 1.0 Å, MoB₂ at 2.4 Å", "on_the_relaxed_bare_face": "each element's outermost atom lies at a depth of 0.0 Å for B and 0.1 Å for Mo", "bare_work_function_eV": 4.84}, "film": {"formula": "VB", "space_group": "Cmcm", "lattice_lengths_A": [3.031, 7.999, 2.955], "face": "(001)", "cells_in_the_ending": 1, "outer_planes_before_relaxing": "VB, VB at 1.5 Å, VB at 3.0 Å", "on_the_relaxed_bare_face": "each element's outermost atom lies at a depth of 0.0 Å for B and 0.0 Å for V", "note": "The lattice lengths are the unstrained crystal's, and the bare levels the strained film's.", "bare_work_function_eV": 4.08}, "fit": "2 cells of VB(001) on 1 of MoB₂(10-14), with [100] along [1-210], in 23.4 Å² and 62 atoms; the film is strained by −0.7% and −2.6% in the plane and +0.6% along its normal", "values": {"work_of_separation_J_per_m2": 5.1, "shortest_distance_across_A": 1.81, "contact_potential_eV": -0.76}, "standard_errors": {}, "definitions": {"work_of_separation_J_per_m2": "The energy to part the interface into two relaxed slabs, with the film still strained.", "shortest_distance_across_A": "The shortest distance between an atom of the substrate and one of the film.", "contact_potential_eV": "The film's work function less the substrate's, on the bare faces that join."}, "search": ["the learned potential PET-MAD, with D3's dispersion, relaxed 32 placings, and has a work of separation of 5.55 J/m² for this one", "MoB₂ ends, before relaxing and in one cell of its face, in MoB₂, MoB₂ at 1.0 Å, MoB₂ at 2.4 Å", "VB ends, before relaxing and in one cell of its face, in VB, VB at 1.5 Å, VB at 3.0 Å"], "other_endings": [], "bonding": "shortest distance across 1.81 Å (B–B, the film's atom first); contacts within 1.17 times their covalent radii and 0.7 Å of both atoms' shortest: B–B 4.3 per nm² at 1.81 Å, V–B 17.1 per nm² at 2.08–2.27 Å, B–Mo 8.5 per nm² at 2.31 Å", "structure": {"cell_A": [[3.009, 0.0, 0.0], [0.0, 7.787, 0.0], [0.0, 0.0, 35.84]], "symbols": "B Mo B B Mo B B Mo B B Mo B B Mo B B Mo B B Mo B B Mo B B Mo B B Mo B V B V B V B V B V B V B V B V B V B V B V B V B V B V B V B V B", "substrate_atoms": 30, "positions_from_the_learned_potential_A": [[3.01, 6.72, 7.06], [1.5, 0.64, 6.99], [3.01, 2.35, 6.9], [1.5, 2.85, 7.46], [0.0, 4.54, 7.85], [1.5, 6.29, 7.71], [1.5, 7.71, 9.12], [0.0, 1.7, 9.18], [1.5, 3.51, 9.21], [3.01, 3.86, 10.02], [1.5, 5.7, 10.11], [3.01, 7.49, 10.17], [0.0, 1.07, 11.43], [1.5, 2.88, 11.5], [0.0, 4.71, 11.56], [1.5, 5.07, 12.37], [0.0, 6.88, 12.44], [1.5, 0.87, 12.48], [1.5, 2.21, 13.73], [0.0, 4.05, 13.76], [1.51, 5.83, 13.98], [0.0, 6.15, 14.79], [1.5, 0.2, 14.76], [3.01, 2.05, 14.74], [3.01, 3.42, 15.95], [1.51, 5.12, 16.81], [0.0, 6.97, 16.34], [1.51, 7.47, 17.11], [0.0, 1.42, 16.99], [1.5, 3.01, 16.67], [1.51, 5.27, 28.94], [1.51, 7.62, 28.92], [0.0, 6.92, 27.52], [0.0, 4.69, 27.49], [1.51, 5.32, 26.0], [1.51, 7.57, 26.01], [0.0, 6.92, 24.53], [0.0, 4.67, 24.52], [1.51, 5.32, 23.05], [1.51, 7.57, 23.04], [0.0, 6.92, 21.57], [0.0, 4.67, 21.57], [1.51, 5.32, 20.06], [1.51, 7.55, 20.08], [0.0, 6.87, 18.61], [0.0, 4.65, 18.58], [0.0, 1.38, 28.94], [0.0, 3.73, 28.92], [1.51, 3.02, 27.52], [1.51, 0.8, 27.49], [0.0, 1.43, 26.0], [0.0, 3.68, 26.01], [1.51, 3.03, 24.53], [1.51, 0.78, 24.52], [0.0, 1.42, 23.04], [0.0, 3.68, 23.05], [1.51, 3.03, 21.58], [1.51, 0.77, 21.56], [0.0, 1.41, 20.06], [0.0, 3.68, 20.1], [1.51, 3.02, 18.75], [1.51, 0.73, 18.59]], "relaxed_positions_A": [[3.01, 6.72, 7.06], [1.5, 0.64, 6.99], [3.01, 2.35, 6.9], [1.5, 2.85, 7.46], [0.0, 4.54, 7.85], [1.5, 6.29, 7.71], [1.5, 7.71, 9.12], [0.0, 1.7, 9.18], [1.5, 3.51, 9.21], [3.01, 3.86, 10.02], [1.5, 5.7, 10.11], [3.01, 7.49, 10.17], [0.0, 1.07, 11.43], [1.5, 2.88, 11.5], [0.0, 4.71, 11.56], [1.5, 5.06, 12.38], [-0.0, 6.88, 12.45], [1.5, 0.88, 12.49], [1.5, 2.22, 13.73], [0.0, 4.06, 13.79], [1.5, 5.86, 13.97], [-0.0, 6.2, 14.79], [1.5, 0.25, 14.79], [3.01, 2.04, 14.72], [3.01, 3.41, 15.95], [1.5, 5.15, 16.31], [-0.0, 7.04, 16.33], [1.5, 7.44, 17.13], [-0.0, 1.43, 17.01], [1.5, 3.06, 16.69], [1.5, 5.22, 29.01], [1.5, 7.58, 28.99], [-0.0, 6.87, 27.59], [-0.0, 4.64, 27.55], [1.5, 5.27, 26.06], [1.5, 7.53, 26.07], [-0.0, 6.88, 24.59], [-0.0, 4.63, 24.59], [1.5, 5.28, 23.11], [1.5, 7.53, 23.09], [-0.0, 6.89, 21.6], [-0.0, 4.63, 21.65], [1.5, 5.29, 20.17], [1.5, 7.52, 20.1], [-0.0, 6.8, 18.59], [-0.0, 4.63, 18.71], [-0.0, 1.33, 29.01], [-0.0, 3.69, 28.99], [1.5, 2.98, 27.59], [1.5, 0.75, 27.55], [-0.0, 1.38, 26.06], [-0.0, 3.63, 26.07], [1.5, 2.98, 24.59], [1.5, 0.73, 24.59], [-0.0, 1.39, 23.09], [-0.0, 3.64, 23.12], [1.5, 2.98, 21.63], [1.5, 0.74, 21.59], [-0.0, 1.39, 20.08], [-0.0, 3.66, 20.18], [1.5, 3.05, 18.77], [1.5, 0.7, 18.6]], "largest_force_eV_per_A": 0.048}, "run_times": ["structure search with the learned potential PET-MAD and D3 (62 atoms): 95 s on 16 vCPUs (Intel Xeon).", "r²SCAN+rVV10 relaxation of a slab in our DFT code, 3 runs (30 to 62 atoms): 31 to 161 s each on 16 vCPUs (Intel Xeon).", "r²SCAN+rVV10 single point of a slab in our DFT code, 3 runs (30 to 62 atoms): 22 to 75 s each on 16 vCPUs (Intel Xeon)."]}